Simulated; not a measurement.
{"formula": "CaMgAg4Ga2", "space_group": "R-3m", "property": "orbital make-up of the electronic states", "method": {"name": "r²SCAN, with Löwdin's projections of the states", "program": "our DFT code", "known_error": "In our tests on 61 crystals, our DFT code and VASP agreed within 0.05 eV on a centre and 1 point on a share nine times in ten, but another choice of orbitals often changes a share by 10 to 60% of itself, and typically moves a centre by 0.1 eV, or by 0.3 for an early metal's d and 0.7 for a metal's p."}, "notes": ["Our DFT code projects the states on free atoms' orbitals, made orthogonal by Löwdin's method, and our own script averages over energy, so counts and shares are approximate.", "A shell's centre is the mean energy of the middle 80% of its filled states, over all its element's atoms, and its marks are the means around their 10% and 90% points. Its count includes its share of the bonds, so a formally empty shell has one too.", "Energies are from the Fermi level, and states are counted down to −12 eV, or −17 for Ga 4s and Ga 4p. A shell may have gaps between its marks, so its centre is a mean and needn't be a level. Weight in a distant band can pull a mark far out, and the centre too.", "Densities of states are of both spins, and are converged to about 5%, except beside narrow peaks and in dips. Those at the Fermi level are averaged over about 0.1 eV, so beside a steep edge they take in its tail.", "The rest of the states lies in shells that aren't named, such as most elements' outer s, or in no orbital, as between the atoms. Most metals' empty p shells aren't projected on, so their neighbours' counts and shares take in part of that weight.", "The empty d shell of Ca is projected on for the shares, and not for the counts.", "The d shell of Ca is wide enough to take in part of the neighbours' states, so its weight at the Fermi level can be too high."], "structure": {"cell": {"a": 4.582, "c": 24.943}, "sites": [["Ca", "3a", 0, 0, 0], ["Mg", "3b", 0, 0, 0.5], ["Ag", "6c", 0, 0, 0.1294], ["Ag", "6c", 0, 0, 0.3944], ["Ga", "6c", 0, 0, 0.2486]], "relaxed_in": "r²SCAN", "starting_structure": "a calculated one from the Alexandria database"}, "values": {"filled_shells": {"Ag 4d": {"electrons_per_atom": 9.8, "centre_eV": -5.38, "lower_mark_eV": -6.1, "upper_mark_eV": -4.5}, "Ga 4s": {"electrons_per_atom": 1.5, "centre_eV": -6.34, "lower_mark_eV": -8.4, "upper_mark_eV": -1.6}, "Ga 4p": {"electrons_per_atom": 3.0, "centre_eV": -2.66, "lower_mark_eV": -6.1, "upper_mark_eV": -0.4}}, "states_at_the_fermi_level_per_eV_per_atom": 0.32, "mean_states_per_eV_per_atom_in_ranges_from_the_fermi_level": {"−1.5 to 0 eV": 0.33, "−0.3 to 0 eV": 0.33, "0 to 0.3 eV": 0.32, "0 to 1.5 eV": 0.29}, "shares_at_the_fermi_level_percent": {"Ga 4p": 48, "Ca 3d": 16, "Ag 4d": 8, "Ga 4s": 5, "the rest": 23}, "states_at_the_fermi_level_per_eV_per_atom_of_its_element": {"Ca 3d": 0.41, "Ag 4d": 0.05, "Ga 4s": 0.058, "Ga 4p": 0.62}}, "ground_state": {"method": "r²SCAN", "program": "our DFT code", "energy_above_hull_meV_per_atom": 124, "magnetic_order": "none"}, "notes_on_the_results": {"notes": ["Within 1.5 eV of the Fermi level the density of states, per eV and atom and averaged over about 0.1 eV, is highest (0.36) at −1.00 eV. Within 1.5 eV of the Fermi level it is lowest (0.23) at +1.30 eV."]}, "run_times": {"this_property": ["Our DFT code, r²SCAN single point with density of states, 2 runs (8 atoms, 9×9×9 k-mesh, 17×17×17 k-mesh for the density of states): 24 to 27 s each on 16 vCPUs (AMD EPYC).", "Of these, the runs added for the analysis of the shells (methods run: r²SCAN) used 6.4 vCPU-minutes.", "Of these, the runs added for the analysis of the Fermi level (methods run: r²SCAN) used 7.2 vCPU-minutes.", "A calculation may also rest on runs that weren't added for it."]}}